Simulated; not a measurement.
{"series": "Scattering at the faces of Al2Ti (space group Cmmm), flat and bare", "what_changes": "the face", "about": "These values are gathered from the members' own records, and the series may have further members that aren't given here. A pair of members is compared in the methods that have both. The methods disagree on it if two put it in opposite orders, each by more than any stated margin, and it's otherwise too close to tell if one is within that margin. Signs are counted likewise. A percentage is null where the mean size is within the margin. Agreement between methods doesn't show that they're right.", "quantities": [{"quantity": "drift_lost", "methods_and_checks": ["Plane-wave PAW DFT in the DFT code gave the probabilities with which the face reflects each Bloch state at the Fermi level of a half-infinite crystal into each other one. Boltzmann's equation then gave what that costs a current along the face, with the crystal's own band velocities and one mean free path for all states. Nothing is fitted. Each face is flat, and was relaxed in r²SCAN in its smallest repeat. All methods share those structures. Faces and their endings were chosen by their geometry, and not by their energies. drift_lost is 0 for a face that keeps every electron's velocity along it, and 1 for a diffuse one, and it passes 1 where electrons are turned back. One minus it is the specularity that gives a thick film the same resistivity under Fuchs' boundary condition on this crystal's own Fermi surface. That isn't the one that the free-electron formula would fit, nor the share that keeps its wavevector. The added resistivity times the thickness is for one such face on a film that is much thicker than the mean free path, and doesn't depend on that path. Both are means over the current's directions in the face, unless one is named. A point defect's cross-section is the rise in drift_lost over the flat bare face's, times the area for each defect. The atoms are frozen. Left out are roughness on scales beyond the cell, any conduction by surface states or by a covering layer itself, collisions while an electron lingers at the face, and a thin film's own quantised bands. This method missed its lab check. The main method differed from 14 measured rises in resistivity of thin single-crystal films, of 6 elemental metals, by a factor of 1.8 on average (all too low), with a guessed roughness or cover and the other face diffuse. In the one magnet it was over fourfold too low. It differed from 12 measured effects of covering or roughening a face by a factor of 2.0 on average, and on differences between one metal's covers did hardly better than predicting none. Nearly all of those measurements are from one laboratory. No compound has a firm check. Earlier calculations of scattering at faces missed too. For adsorbates in eight small cells, a cutoff of 570 eV, a thicker slab and a denser self-consistent mesh each moved drift_lost by at most 1.5%, four times the summed k-points by at most 3% (but one bare face's by 7%), and a deeper and finer relaxation by at most 6%. Cells 1.5 times as wide moved it by at most 3% for four rough faces and by +13% for an oxidised one, and raised four lone adsorbates' cross-sections by 0 to 23%. A smearing of 0.2 eV can itself change a face's reflections. Quantum wave packets, in tight-binding models fitted to DFT, were run on wide unrelaxed films 4 to 10 nm thick, with a lifetime of 15 fs. Their rise over the bulk's resistivity was the following multiple of this model's for the same finite film: 1.07 to 1.4 for rough Cu(111) and Cu(100), 1.4 to 1.6 for rough Rh(111), 1.6 to 2.4 for rough Mo(100), 0.8 to 0.9 for flat Cu(111), 1.2 to 1.3 for flat Rh(111), and 1.6 to 1.9 for flat Mo(100). On flat Cu(100) they gave a rise of 2 to 4%, where this model gives under 0.5%."], "members": [{"member": "Al2Ti(010), ending in Al that lies 1.89 Å above the next layer, of Ti", "r²SCAN": 0.061, "PBEsol": 0.076, "LAK": 0.064}, {"member": "Al2Ti(001), ending in Al", "note": "Its values are averaged over the thermal window at 300 K, and aren't the Fermi level's alone. With one lifetime in place of one path, its drift_lost in r²SCAN is 0.11.", "r²SCAN": 0.112, "PBEsol": 0.107, "LAK": 0.109}], "agreement": {"margin": 0.02, "all methods": {"on_each_member's_sign": {"agree": 2, "disagree": 0}, "on_each_pair's_order": {"agree": 1, "disagree": 0}}, "PBEsol against r²SCAN": {"on_each_member's_sign": {"agree": 2, "disagree": 0}, "on_each_pair's_order": {"agree": 1, "disagree": 0}, "mean_difference": 0.005, "mean_absolute_difference_as_percent_of_the_mean_size": 11.6, "mean_absolute_difference_in_changes_between_members_as_percent_of_their_mean_size": 39.2}, "LAK against r²SCAN": {"on_each_member's_sign": {"agree": 2, "disagree": 0}, "on_each_pair's_order": {"agree": 1, "disagree": 0}, "mean_difference": 0.0, "mean_absolute_difference_as_percent_of_the_mean_size": 3.5, "mean_absolute_difference_in_changes_between_members_as_percent_of_their_mean_size": 11.8}}}, {"quantity": "one face's added resistivity times the film's thickness, in µΩ cm nm", "methods_and_checks": ["Plane-wave PAW DFT in the DFT code gave the probabilities with which the face reflects each Bloch state at the Fermi level of a half-infinite crystal into each other one. Boltzmann's equation then gave what that costs a current along the face, with the crystal's own band velocities and one mean free path for all states. Nothing is fitted. Each face is flat, and was relaxed in r²SCAN in its smallest repeat. All methods share those structures. Faces and their endings were chosen by their geometry, and not by their energies. drift_lost is 0 for a face that keeps every electron's velocity along it, and 1 for a diffuse one, and it passes 1 where electrons are turned back. One minus it is the specularity that gives a thick film the same resistivity under Fuchs' boundary condition on this crystal's own Fermi surface. That isn't the one that the free-electron formula would fit, nor the share that keeps its wavevector. The added resistivity times the thickness is for one such face on a film that is much thicker than the mean free path, and doesn't depend on that path. Both are means over the current's directions in the face, unless one is named. A point defect's cross-section is the rise in drift_lost over the flat bare face's, times the area for each defect. The atoms are frozen. Left out are roughness on scales beyond the cell, any conduction by surface states or by a covering layer itself, collisions while an electron lingers at the face, and a thin film's own quantised bands. This method missed its lab check. The main method differed from 14 measured rises in resistivity of thin single-crystal films, of 6 elemental metals, by a factor of 1.8 on average (all too low), with a guessed roughness or cover and the other face diffuse. In the one magnet it was over fourfold too low. It differed from 12 measured effects of covering or roughening a face by a factor of 2.0 on average, and on differences between one metal's covers did hardly better than predicting none. Nearly all of those measurements are from one laboratory. No compound has a firm check. Earlier calculations of scattering at faces missed too. For adsorbates in eight small cells, a cutoff of 570 eV, a thicker slab and a denser self-consistent mesh each moved drift_lost by at most 1.5%, four times the summed k-points by at most 3% (but one bare face's by 7%), and a deeper and finer relaxation by at most 6%. Cells 1.5 times as wide moved it by at most 3% for four rough faces and by +13% for an oxidised one, and raised four lone adsorbates' cross-sections by 0 to 23%. A smearing of 0.2 eV can itself change a face's reflections. Quantum wave packets, in tight-binding models fitted to DFT, were run on wide unrelaxed films 4 to 10 nm thick, with a lifetime of 15 fs. Their rise over the bulk's resistivity was the following multiple of this model's for the same finite film: 1.07 to 1.4 for rough Cu(111) and Cu(100), 1.4 to 1.6 for rough Rh(111), 1.6 to 2.4 for rough Mo(100), 0.8 to 0.9 for flat Cu(111), 1.2 to 1.3 for flat Rh(111), and 1.6 to 1.9 for flat Mo(100). On flat Cu(100) they gave a rise of 2 to 4%, where this model gives under 0.5%."], "members": [{"member": "Al2Ti(010), ending in Al that lies 1.89 Å above the next layer, of Ti", "r²SCAN": 2.38, "PBEsol": 2.89, "LAK": 2.48}, {"member": "Al2Ti(001), ending in Al", "note": "Its values are averaged over the thermal window at 300 K, and aren't the Fermi level's alone. With one lifetime in place of one path, its drift_lost in r²SCAN is 0.11.", "r²SCAN": 2.97, "PBEsol": 2.9, "LAK": 2.96}], "agreement": {"margin": 0.3, "all methods": {"on_each_member's_sign": {"agree": 2, "disagree": 0}, "on_each_pair's_order": {"agree": 0, "disagree": 0, "too_close_to_tell": 1}}, "PBEsol against r²SCAN": {"on_each_member's_sign": {"agree": 2, "disagree": 0}, "on_each_pair's_order": {"agree": 0, "disagree": 0, "too_close_to_tell": 1}, "mean_difference": 0.22, "mean_absolute_difference_as_percent_of_the_mean_size": 10.8, "mean_absolute_difference_in_changes_between_members_as_percent_of_their_mean_size": 98.3}, "LAK against r²SCAN": {"on_each_member's_sign": {"agree": 2, "disagree": 0}, "on_each_pair's_order": {"agree": 1, "disagree": 0}, "mean_difference": 0.045, "mean_absolute_difference_as_percent_of_the_mean_size": 2.1, "mean_absolute_difference_in_changes_between_members_as_percent_of_their_mean_size": 18.6}}}]}